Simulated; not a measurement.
{"material": "amorphous Si₆₂B₂₈Al₁₀ oxynitride with 62% N", "nominal_atomic_percent": {"Al": 4.2, "B": 11.76, "N": 35.97, "O": 22.04, "Si": 26.03}, "how_its_cells_were_made": "The learned potential PET-MAD-S 1.6 cooled 6 melts of about 100 atoms (starting temperature 3800 to 4300 K) at 100 to 120 K/ps, with its pressure corrected to DFT's, to 45% of their starting temperature, and then to 300 K in a few ps. VASP, in r²SCAN+rVV10 without spin, then relaxed each glass's atoms and volume at 0 K. Springs kept the hot anions from pairing. So fast a quench leaves more disorder than a real glass has, and the composition may really crystallise or unmix.", "cell": "Number 2 of 6. One cell's values scatter about the glass's.", "atoms_in_the_cell": {"Al": 4, "B": 12, "N": 36, "O": 22, "Si": 26}, "structure": {"method": "A learned potential's quench, last relaxed in r²SCAN+rVV10 by our DFT code.", "cubic_cell_side_angstrom": 10.3, "positions_angstrom": {"Al": [[2.9, 9.86, 5.94], [8.85, 3.54, 5.65], [5.63, 7.65, 5.52], [2.22, 2.46, 1.46]], "B": [[5.46, 2.83, 3.43], [7.83, 7.65, 0.47], [5.86, 8.69, 2.91], [8.25, 6.31, 5.33], [8.52, 4.31, 9.26], [1.6, 3.44, 9.29], [4.02, 8.85, 8.95], [9.64, 2.57, 8.19], [0.94, 0.22, 0.39], [5.99, 3.79, 5.56], [3.84, 7.34, 3.35], [1.69, 6.1, 2.98]], "N": [[2.74, 4.19, 8.71], [8.24, 0.58, 2.42], [4.86, 3.29, 6.37], [5.09, 7.4, 2.6], [5.8, 9.66, 1.82], [1.54, 0.46, 6.85], [3.84, 7.54, 4.79], [9.93, 9.9, 0.29], [3.74, 8.34, 0.08], [5.31, 5.48, 7.95], [0.7, 5.19, 2.47], [6.08, 2.44, 2.15], [6.99, 1.04, 5.87], [0.74, 2.82, 8.29], [0.14, 8.83, 7.92], [1.17, 3.48, 0.38], [2.8, 5.93, 6.97], [1.92, 5.73, 4.37], [8.48, 2.85, 9.02], [8.64, 7.74, 9.56], [2.65, 7.04, 2.43], [9.03, 3.45, 2.19], [5.41, 9.27, 9.2], [8.92, 9.64, 5.69], [9.26, 5.05, 10.27], [6.09, 3.91, 4.13], [9.5, 2.08, 6.78], [6.95, 6.42, 5.89], [6.45, 8.76, 4.15], [6.22, 8.97, 6.66], [1.48, 0.79, 1.59], [8.12, 10.3, 8.28], [8.19, 5.27, 8.21], [3.14, 8.95, 7.85], [6.46, 7.22, 0.46], [2.43, 0.3, 4.21]], "O": [[4.95, 4.94, 1.34], [0.13, 9.24, 2.91], [4.38, 2.16, 3.87], [8.19, 2.7, 4.24], [8.33, 8.21, 1.64], [3.8, 2.6, 0.83], [4.27, 0.66, 6.08], [6.95, 0.96, 0.13], [0.39, 6.1, 8.18], [6.07, 3.32, 9.86], [1.37, 8.14, 5.71], [7.27, 5.49, 2.34], [2.28, 2.65, 5.78], [1.7, 0.22, 9.55], [0.19, 3.81, 5.17], [7.17, 3.9, 6.37], [2.08, 3.03, 3.31], [0.05, 1.39, 3.78], [1.97, 6.41, 10.0], [5.94, 1.34, 8.14], [8.53, 5.17, 4.52], [9.36, 7.03, 5.74]], "Si": [[2.81, 7.2, 0.76], [9.04, 1.96, 3.04], [9.3, 6.26, 9.03], [6.68, 0.85, 1.72], [9.29, 9.25, 9.1], [6.78, 5.42, 7.27], [4.01, 4.59, 7.47], [5.95, 6.18, 1.72], [1.09, 4.31, 3.97], [9.22, 9.55, 1.85], [1.96, 5.74, 8.44], [5.43, 1.65, 6.52], [6.46, 9.8, 8.05], [1.1, 2.04, 6.76], [10.19, 4.29, 1.19], [5.4, 8.62, 0.48], [5.18, 3.35, 0.93], [10.06, 8.43, 6.24], [2.46, 6.81, 5.56], [1.11, 0.26, 3.16], [6.96, 2.09, 9.3], [7.13, 9.66, 5.36], [8.52, 0.69, 6.68], [2.89, 1.93, 4.43], [7.74, 4.24, 3.31], [1.64, 9.71, 8.14]]}}, "density": {"method": "The volume that VASP's r²SCAN+rVV10 gave after the learned potential's quench.", "known_error": "It was 4% from the measured density (root mean square) in 45 oxide glasses and dense films.", "g_per_cm3": 2.77}, "thermal_conductivity": {"method": "Calculated by the harmonic theory of Allen and Feldman, in r²SCAN+rVV10 without spin, by our plane-wave PAW DFT code. That relaxed the cell's atoms again at its volume, to 0.003 eV/Å, and found its force constants by perturbation theory, at 500 eV and Γ. They were interpolated to 4×4×4 wavevectors, with the long-ranged forces of the Born charges. A mode's diffusivity sums its couplings to the others by the heat flux, and we gave that sum's delta function a Gaussian's standard deviation of 1.9 meV, which is four spacings of the lower half of the modes. The modes have Bose–Einstein statistics, and the structure is frozen at every temperature. Anharmonicity, the long free paths of sound waves, any electrons' heat and a film's interfaces are left out.", "known_error": "It usually reads low, and it failed its check on films. For about 55 bulk oxide glasses at room temperature, it gave a median 0.8 of the measured value, and 0.65 to 1.1 for eight in ten. About a quarter of those were measured as diffusivities, which we multiplied by our own heat capacities. For 19 oxide and nitride films the median was 0.8 too, but that range was 0.5 to 1.6, and it predicted the changes between one laboratory's films no better than assuming none. In–Zn and In–Ga–Zn oxides read 0.45 to 0.75, and no oxide of Hf or Zr could be checked. Other temperatures are nearly unchecked, and the cold values can be much lower still, as Si₃N₄'s was at 100 K.", "at_300_k_w_per_m_k": 1.2, "along_x_y_and_z_at_300_k_w_per_m_k": [1.28, 1.09, 1.25], "by_temperature_w_per_m_k": {"100 K": 0.466, "150 K": 0.728, "200 K": 0.931, "250 K": 1.08, "300 K": 1.2, "400 K": 1.36, "500 K": 1.47, "600 K": 1.53}}, "dielectric_response": {"method": "Perturbation theory in r²SCAN+rVV10 by our DFT code, on a shifted 2×2×2 mesh, with the ions' part from the harmonic modes at Γ. One soft mode can dominate that part in a cell.", "known_error": "These weren't themselves checked against measurements. In 356 oxide cells both constants were a median 2% above those of a method in VASP, whose static constant erred by about 25% against measured oxides. That one was 1.6 to 1.8 times too high for five of nine films with much La or Zr, and only 0.4 to 0.6 of the four highest measured constants, those of Nb₂O₅, SrTa₂O₆, LaLuO₃ and a bismuth borate.", "electronic_dielectric_constant": 3.46, "static_dielectric_constant": 7.6, "mean_born_charges_e": {"Al": 2.96, "B": 2.09, "N": -2.23, "O": -1.93, "Si": 3.31}}, "run_times": ["r²SCAN+rVV10 relaxation, perturbation theory with a field and Allen–Feldman sums in our DFT code (100 atoms): 324 s on 16 vCPUs (AMD EPYC)."]}